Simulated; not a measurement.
{"formula": "La4Te3S", "space_group": "Cmmm", "property": "relaxed structure and formation energy", "method": {"name": "r²SCAN+rVV10", "program": "dft"}, "notes": ["A learned potential took the relaxation's first steps, and DFT finished it. No distortion of lower symmetry was looked for, except any that an order of spins or orbitals brings, so the crystal may be unstable against one.", "The values with spin–orbit coupling rest on a further run, with no atom moved. All the others leave it out.", "The hull is built from a list of measured and predicted phases of these elements, in the same method. Most of those were relaxed by a learned potential and then loosely by DFT, which in a few left the potential's cell as it was.", "The states at the Fermi level are averaged over about 0.1 eV.", "A label such as La1 counts that element's sites, in the structure's order.", "The formation energy is relative to double hcp La, trigonal Te and orthorhombic S₈."], "caution": "Some of these results are doubtful; see the notes after them.", "values": {"formation_energy_eV_per_atom": -1.972, "energy_above_hull_meV_per_atom": 27, "cohesive_energy_eV_per_atom": 5.41, "band_gap_eV": 0.0, "states_at_fermi_level_per_eV_per_atom": 0.42, "unenhanced_sommerfeld_coefficient_mJ_per_K2_per_mol_of_atoms": 0.99, "density_g_per_cm3": 6.36, "volume_Å3_per_atom": 31.67, "magnetic_order": "none", "formation_energy_with_spin_orbit_eV_per_atom": -1.967, "band_gap_with_spin_orbit_eV": 0.0, "states_at_fermi_level_with_spin_orbit_per_eV_per_atom": 0.42, "dimensions_of_bonding": 3, "is_polar": false, "nearest_neighbours_Å": {"La–S": 2.94, "La–Te": 3.17}, "neighbours": {"La1": "2 S at 2.97 Å, 4 Te (2 at 3.18 and 2 at 3.36 Å) and 1 La at 3.96 Å [LaS₂Te₄ octahedron, angles 83 to 97°]", "La2": "1 S at 2.94 Å and 5 Te (4 at 3.17 and 1 at 3.40 Å) [LaSTe₅ octahedron, angles 86 to 94°]", "Te1": "6 La (4 at 3.36 and 2 at 3.40 Å)", "Te2": "6 La (4 at 3.17 and 2 at 3.18 Å)", "S": "6 La (2 at 2.94 and 4 at 2.97 Å)"}, "lowest_mixture_of_other_formulas": [{"formula": "LaTe", "space_group": "Fm-3m", "share_of_atoms": 0.75, "formation_energy_eV_per_atom": -1.842, "structure_is_from": "the Materials Project"}, {"formula": "LaS", "space_group": "Fm-3m", "share_of_atoms": 0.25, "formation_energy_eV_per_atom": -2.466, "structure_is_from": "the Materials Project"}], "energy_above_that_mixture_meV_per_atom": 27}, "structure": {"cell": {"a": 9.01, "b": 12.663, "c": 4.441}, "sites": [["La", "4g", 0.2197, 0, 0], ["La", "4j", 0, 0.2318, 0.5], ["Te", "2c", 0.5, 0, 0.5], ["Te", "4e", 0.25, 0.25, 0], ["S", "2d", 0, 0, 0.5]], "relaxed_in": "r²SCAN+rVV10", "before_relaxation": {"source": "a calculated one from the Alexandria database", "space_group": "Cmmm", "cell": {"a": 9.061, "b": 12.704, "c": 4.44}, "sites": [["La", "4g", 0.2202, 0, 0], ["La", "4j", 0, 0.2322, 0.5], ["Te", "2c", 0.5, 0, 0.5], ["Te", "4e", 0.25, 0.25, 0], ["S", "2d", 0, 0, 0.5]]}}, "notes_on_the_results": {"notes": ["Through its 4 Te and 2 S, La1 shares edges with 12 La, and corners with 6 La (La–S/Te–La 180°). Through its 5 Te and 1 S, La2 shares edges with 12 La, and corners with 6 La (La–S/Te–La 180°).", "Another structure of this formula, one from Alexandria in space group R-3m, lies 11 meV per atom below the crystal. That structure has a formation energy of −1.982 eV per atom and 31.5 Å³ per atom, and is listed with 8 atoms in its primitive cell. On its own mesh of k-points, that structure's gap is zero in r²SCAN+rVV10.", "No lower state came from starting with parallel spins."], "on_the_method": {"known_error": "On compounds with a large volume per atom in our tests, it missed measured formation enthalpies by 0.06 eV per atom and volumes by 1.7% on average. Its competing phases and elements may have used any of our builds. Put on one zero, their energies agreed within 0.13 meV per atom in nine of ten, but about one magnetic run in fifty ended in another state."}}, "run_times": {"relaxation_and_ground_state": ["The learned potential PET-MAD, first guess at the structure, which DFT may not use (8 atoms): 13 s on 4 vCPUs (AMD EPYC).", "r²SCAN+rVV10 single point, 5 runs (8 atoms): from 11 s (120 k-points, light settings) to 26 s (336 k-points) on 4 vCPUs (AMD EPYC), summing to 1.8 min.", "r²SCAN+rVV10 relaxation (8 atoms, 144 k-points, 4 steps): 8 s on 16 vCPUs (AMD EPYC).", "r²SCAN+rVV10 single point with band energies (8 atoms, 225 k-points, bands at 164 k-points): 13 s on 16 vCPUs (AMD EPYC).", "r²SCAN+rVV10 single point with density of states (8 atoms, 105 k-points, 840-point k-mesh for the density of states): 10 s on 16 vCPUs (AMD EPYC).", "r²SCAN+rVV10+SOC single point with density of states (8 atoms, 105 k-points, 840-point k-mesh for the density of states): 38 s on 16 vCPUs (AMD EPYC).", "Together these used 26 vCPU-minutes."]}}